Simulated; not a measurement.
{"formula": "Sc3Mn2RhSi3", "space_group": "Amm2", "property": "altermagnetism and spin splitting", "method": {"name": "r²SCAN", "program": "dft", "known_error": "Its classing of a given order agreed with a second analysis for all 137 antiferromagnets in our tests, so it is as sure as the calculated order and structure."}, "notes": ["These values belong to the calculated collinear order, which may well not be the real one, and another order would have others.", "The remaining notes are on the crystal's structure and ground state.", "r²SCAN can give a metal moments that are too large, or that the real one lacks, and can choose the wrong order."], "caution": "The crystal's structure or ground state is in some doubt; see the notes after the results.", "structure": {"cell": {"a": 3.97, "b": 11.423, "c": 6.481}, "sites": [["Sc", "2a", 0, 0, 0], ["Sc", "4d", 0, 0.2117, 0.3531], ["Mn", "4e", 0.5, 0.1183, 0.6822], ["Rh", "2b", 0.5, 0, 0.3203], ["Si", "2a", 0, 0, 0.5537], ["Si", "4e", 0.5, 0.1649, 0.0676]], "relaxed_in": "r²SCAN", "starting_structure": "a calculated one from the Open Quantum Materials Database"}, "values": {"is_altermagnet": false, "largest_spin_moment_within_a_sphere_μB": 3.51, "best_other_order_less_best_altermagnet_meV_per_magnetic_atom": -35}, "ground_state": {"method": "r²SCAN", "program": "dft", "energy_above_hull_meV_per_atom": 3, "magnetic_order": "antiferromagnetic"}, "notes_on_the_results": {"notes": ["In the calculated order, spins are opposed in all of the Mn–Mn pairs at 2.70 Å. The real crystal's pattern can be another.", "It isn't an altermagnet, since a translation takes one spin's atoms to the other's, which makes the two spins' bands the same at every k-point. Of the orders that were searched, the best altermagnet lies 35 meV per Mn higher. That compares the best order of each sort on the structure and k-points of the search's rougher runs, and so leaves out what each gains by relaxing.", "The remaining notes are on the crystal's structure and ground state.", "In its magnetic order, a distortion shifts atoms by up to 0.02 Å, which is averaged out in the structure that is given."]}}